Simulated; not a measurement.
{"formula": "YCrIn5", "space_group": "P4/mmm", "property": "optical response and colour of a metal", "method": {"name": "r²SCAN", "program": "dft", "known_error": "In our tests on 21 metals, its reflectance near 633 nm missed the measured one by 4 percentage points in the median, but by 19 to 28 in copper, TiN and AuAl₂, and in an earlier test by 38 in VN."}, "notes": ["The spectrum is that of independent particles, without local fields or spin–orbit coupling. The free electrons' damping isn't calculated, but taken as 0.1 eV. The transitions between bands are smeared by 0.1 eV, and their lifetimes, which would smooth peaks and dips, are left out.", "A reflectance is a flat surface's at normal incidence, and the colour is that of its mirror reflection in daylight. They and ε are means over polarisations. The film is free-standing and has that mean ε, and the sunlight is AM1.5G. The sphere is far smaller than the wavelength, and a value for a range is a mean over photon energy.", "These are the figures of the magnetic order that is given, and can change much with that order. The plasma energy and colour can be far off if the moments are false.", "The lowest plasmon is taken as the first energy at which ε₁ rises through zero with an ε₂ under 2, or under 5 if that zero is sharp. The strongest peak of energy loss can lie far higher. Over 8 eV ε₁ often grazes zero, so the plasmon can be many eV wide, and another zero could have counted. Its energy hasn't been tested against measurement.", "The remaining notes are on the crystal's structure and ground state.", "r²SCAN puts the magnetic metals Cr, Fe and Co too low in energy beside many of their compounds, so one that has been made can seem unstable, most of all where that element is among its competing phases.", "r²SCAN can give a metal moments that are too large, or that the real one lacks, and can choose the wrong order."], "values": {"unscreened_plasma_energy_of_free_electrons_eV": 5.15, "least_unscreened_plasma_energy_over_polarisations_eV": 5.04, "polarisation_of_plasmon_and_onset": "none, as they are those of the mean ε", "lowest_plasmon_eV": 12.31, "interband_onset_eV": null, "reflectance_percent": {"450 nm": 63, "550 nm": 62, "633 nm": 63, "650 nm": 63}, "permittivity_at_633_nm": {"ε1": -6.8, "ε2": 27}, "interband_ε2": {"0.5 eV": 45, "0.75 eV": 43, "1 eV": 31, "1.25 eV": 29, "1.5 eV": 28, "2 eV": 25, "3 eV": 13, "5 eV": 6.4}, "plasmonic_quality_−ε1/ε2_at_633_nm": 0.25, "colour_CIELAB": {"L*": 83, "a*": 0, "b*": -1, "C*": 1}, "sunlight_absorbed_by_an_opaque_piece_percent": 36, "daylight_through_a_10_nm_film_percent": 18, "width_of_hyperbolic_range_eV": 0.0, "absorption_of_a_small_sphere_in_water_um2_per_um3": {"400 to 700 nm": 13, "700 to 1350 nm": 4.7}, "mean_interband_ε2_from_800_to_2500_nm": 35}, "structure": {"cell": {"a": 4.706, "c": 7.555}, "sites": [["Y", "1a", 0, 0, 0], ["Cr", "1b", 0, 0, 0.5], ["In", "1c", 0.5, 0.5, 0], ["In", "4i", 0, 0.5, 0.296]], "relaxed_in": "r²SCAN", "starting_structure": "a calculated one from the Alexandria database"}, "ground_state": {"method": "r²SCAN", "program": "dft", "energy_above_hull_meV_per_atom": 15, "magnetic_order": "ferromagnetic"}, "notes_on_the_results": {"notes": ["The free electrons' plasma energy is 5.15 eV (5.0 across c and 5.4 along c). With the transitions between bands, the lowest plasmon lies at 12.31 eV, where the mean ε₁ rises through zero and ε₂, with the free electrons' part, is 0.30.", "The mean ε₂ of the transitions between bands is already over 1 at 0.3 eV, the lowest energy that is looked at, so no onset is given. A clear window, in which it stays under 1 just above the plasmon, is looked for only where the plasmon lies under 5 eV.", "At 633 nm, depending on the polarisation, it reflects 61% across c and 66% along c, a contrast of 5 points.", "The absorption of a small sphere of it in water has no strong, clear peak between 0.5 and 5 eV, but rises to 82 μm² per μm³ by 5 eV. The sphere's plasmon needs ε₁ near −3.5 and a small ε₂.", "From 1.38 eV to 1.71 eV, ε₁ is negative for one polarisation and positive for another. But to count as hyperbolic it has to be larger in size than ε₂ in both, and no such range is 0.05 eV wide. Within that stretch it comes nearest at 1.56 eV, where ε is −2.6 + 28i across c and 1.9 + 32i along c."]}, "run_times": {"this_property": ["r²SCAN single point with independent-particle optics (7 atoms, 512 k-points, 106 bands, k·p interpolation between the k-points, spin-polarised): 2.6 min on 4 vCPUs (Intel Xeon)."]}}